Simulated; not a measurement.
{"material": "amorphous SiO₂/largely crystalline HfO₂ with an oxide layer of 75% Ge and 25% Th", "family": "dipole layers between amorphous silica and largely crystalline hafnia", "design": {"dopant": "Ge", "codopant": "Th", "share": 25}, "added_cations_1e14_per_cm2": {"Ge": 5.44, "Th": 1.81}, "method": "Learned potentials made this structure. NEP89 quenched the two films, and PET-MAD relaxed them, and then, with every mass set to 25 u, melted the middle of the stack at 5000 K, held it at 3200 K for 4.5 ps, cooled it to 1400 K in 9 ps and then to 100 K, and relaxed it. r²SCAN at 500 eV (PAW, Γ point, dipole correction) then relaxed it for up to 12 steps, towards 0.12 eV/Å. Atoms tagged 0 stayed where the potentials put them, and those tagged 2 moved as one body. The undoped stacks' and crystalline oxides' values were calculated beforehand in the DFT code, with the same PAW files. A threshold shift is the vacuum step of a blank, which is the same stack with a layer of HfO₂, less this stack's.", "check_against_measurements": "This method missed its check: for six elements, differences between mean shifts were 0.32 V off, where 0.25 was allowed and predicting no change gives 0.44. That supports a large change's direction, and not its size. The other quantities are unchecked. No measured shift was compared for Ge. No measured shift was compared for Th.", "limits": "There is no silicon channel, gate metal or fixed charge, and the layer was put at the interface by hand. The potentials have no explicit long-range electrostatics. PET-MAD's energies favour large dipoles more than r²SCAN's do, so it probably exaggerates differences between layers. The slab's free faces can set its gap. The melt's height is fixed by an assumed volume for each oxide, which the added thickness mostly repeats.", "note": "This is one small glass. Its step scatters from glass to glass by 0.6 to 1.2 V, depending on the layer, so only the mean of many is a prediction. A state's shares are as the DFT code divides it among the atoms, and another division would give other shares.", "zero_of_the_shifts": "The blank only adds HfO₂ to HfO₂, which should shift nothing, yet its vacuum step lies 0.26 ± 0.05 V from that of the stack with no layer, for an unknown cause. So the zero of these shifts is unsure by about that much, and those from the blank were mostly more negative than the measured ones. This layer's mean shift is negative from the blank and positive from the stack with no layer, so the calculation doesn't show which way it moves a threshold.", "threshold_shift_of_all_cells_V": {"mean": -0.106, "standard_error": 0.07, "cells": 124, "mean_from_the_stack_with_no_layer": 0.166}, "r2SCAN": {"vacuum_step_hafnia_less_silica_eV": -1.32, "slab_gap_eV": 2.796, "highest_filled_state_shares": {"Si": 0.05, "O": 0.95, "Hf": 0.0, "Ge": 0.0, "Th": 0.0}, "lowest_empty_state_shares": {"Si": 0.15, "O": 0.58, "Hf": 0.06, "Ge": 0.15, "Th": 0.07}, "threshold_shift_V": -0.076, "largest_force_left_eV_per_angstrom": 0.1, "dopants": {"Ge": {"effective_coordination_number": 4.07, "oxygen_bond_angstrom": 1.76, "share_of_its_oxygens_on_Si": 0.18, "share_of_its_oxygens_on_Hf": 0.55}, "Th": {"effective_coordination_number": 4.83, "oxygen_bond_angstrom": 2.308, "share_of_its_oxygens_on_Si": 0.2, "share_of_its_oxygens_on_Hf": 0.5}}, "Si_O_Si_bridges": 44, "oxygens_on_one_Si": 7, "O_O_bonds": 0}, "structure_from_the_learned_potentials": {"cell_angstrom": [10.5, 10.5, 29.0], "elements": "Si O O Si O O O O O O O O O O Si O O O O Si O Si O Si O O O Si O O Si O Si Si O O O O O Si O O Si Si Si Si Si O O O O O O Si Si O O O Si Si Si Si O O O O O O Si Si O O O O Hf O O Hf Hf O O Hf O O O O O Hf Hf O O Hf Hf O O Hf O O O O O Hf O O O Hf Hf Hf O O Hf O O O Hf O O O O O O O O Hf O Hf Hf Hf Hf O O O O O O O O Hf Hf Hf Hf O O O O O O Ge Ge O Ge O O Ge O O Ge O O Th O Ge O Th O O O O", "tags": "100111110011010010000000101011011001100100010100000110010011110011111001221221222221111112221121211121212221121212221122112211212111221212221111111111111111111111111111", "positions_angstrom": [[6.289, 6.2, 9.396], [6.033, 1.217, 6.255], [3.886, 8.082, 8.571], [3.26, 4.71, 13.44], [1.31, 1.663, 11.92], [0.896, 6.77, 11.744], [9.126, 8.74, 13.117], [7.169, 5.18, 10.26], [4.447, 2.524, 7.981], [1.002, 2.716, 5.218], [5.088, 2.522, 16.308], [8.363, 9.124, 10.527], [8.086, 0.843, 7.94], [1.396, 8.092, 9.637], [3.244, 1.565, 8.511], [6.092, 9.52, 7.787], [3.962, 5.807, 12.507], [9.304, 9.105, 7.99], [6.905, 5.936, 5.983], [1.547, 9.244, 5.822], [5.449, 5.414, 8.234], [9.769, 4.477, 8.45], [0.288, 3.91, 7.35], [2.596, 6.413, 5.945], [9.78, 4.101, 14.071], [10.462, 9.365, 5.542], [6.92, 10.231, 12.379], [6.982, 0.121, 6.957], [4.328, 4.618, 14.677], [5.125, 6.676, 10.376], [2.14, 1.703, 5.833], [9.459, 5.122, 11.598], [4.455, 7.095, 11.753], [4.805, 9.402, 8.758], [7.857, 9.764, 5.889], [9.012, 3.525, 9.546], [3.191, 8.069, 11.489], [8.753, 5.523, 7.76], [1.642, 5.239, 5.347], [2.283, 2.818, 11.355], [5.622, 3.816, 6.082], [9.032, 7.354, 5.926], [8.516, 5.862, 6.196], [8.447, 9.744, 12.052], [4.952, 2.414, 6.431], [0.452, 0.424, 12.397], [9.152, 8.893, 6.354], [4.192, 6.049, 5.925], [2.104, 0.169, 5.281], [2.278, 7.878, 5.24], [9.487, 4.816, 5.335], [2.907, 2.127, 10.012], [1.054, 9.445, 11.955], [5.515, 5.344, 6.598], [2.284, 7.912, 8.322], [5.246, 9.655, 10.357], [2.138, 6.531, 7.5], [2.01, 1.713, 7.469], [8.058, 8.919, 8.994], [1.624, 8.123, 11.215], [0.41, 5.406, 10.96], [8.316, 4.236, 10.867], [3.814, 0.082, 8.349], [1.738, 9.137, 7.425], [0.172, 5.527, 9.369], [9.44, 0.53, 11.861], [7.194, 7.515, 8.914], [4.359, 10.403, 12.997], [5.446, 9.634, 12.024], [0.465, 4.179, 5.76], [3.65, 2.209, 5.483], [5.493, 8.073, 12.517], [7.36, 9.928, 23.716], [2.112, 2.916, 23.733], [10.376, 9.915, 18.407], [2.113, 9.921, 23.721], [4.556, 6.414, 23.782], [2.552, 8.049, 19.62], [5.985, 2.917, 22.242], [9.8, 2.92, 23.779], [7.36, 2.924, 23.709], [0.74, 9.922, 22.249], [9.802, 6.424, 23.773], [2.185, 3.299, 15.778], [9.108, 1.086, 18.075], [8.801, 9.791, 19.794], [6.29, 2.91, 20.078], [5.026, 2.769, 18.456], [7.501, 4.726, 19.712], [2.112, 6.424, 23.732], [4.556, 2.911, 23.777], [0.742, 2.923, 22.258], [2.454, 4.697, 19.596], [7.439, 6.532, 15.954], [10.125, 4.671, 21.964], [4.869, 9.832, 18.489], [2.148, 8.169, 21.769], [0.997, 10.02, 20.099], [6.275, 9.859, 20.09], [3.892, 1.098, 18.244], [7.397, 8.171, 21.764], [0.592, 4.499, 15.483], [10.123, 8.173, 21.958], [0.993, 8.136, 18.265], [2.152, 4.674, 21.776], [8.655, 8.172, 23.346], [3.404, 1.164, 23.354], [7.754, 1.114, 19.626], [3.563, 2.962, 19.903], [7.398, 4.679, 21.76], [2.441, 1.148, 19.713], [4.555, 9.914, 23.78], [9.043, 8.132, 17.756], [9.801, 9.922, 23.772], [8.651, 1.172, 23.343], [7.395, 1.172, 21.758], [1.16, 1.141, 18.099], [6.394, 6.436, 20.152], [10.124, 1.175, 21.959], [4.869, 1.165, 21.958], [3.501, 6.31, 19.783], [8.793, 6.259, 19.391], [4.874, 4.668, 21.967], [3.404, 8.164, 23.355], [0.953, 6.292, 20.022], [7.602, 8.089, 19.685], [8.652, 4.671, 23.346], [10.439, 6.421, 18.18], [5.986, 9.917, 22.247], [0.983, 2.875, 20.031], [2.712, 0.866, 15.329], [1.816, 5.184, 13.992], [2.148, 1.176, 21.77], [4.872, 8.165, 21.964], [8.152, 1.599, 14.2], [7.362, 6.423, 23.726], [7.207, 3.851, 15.071], [0.743, 6.422, 22.255], [5.991, 6.418, 22.252], [3.407, 4.665, 23.36], [10.347, 2.79, 18.273], [5.023, 10.022, 15.704], [1.024, 4.624, 17.975], [10.484, 2.393, 16.106], [3.272, 3.303, 12.558], [6.653, 4.376, 17.849], [6.446, 1.085, 18.066], [3.625, 10.014, 14.625], [8.318, 3.26, 13.756], [0.316, 9.963, 16.311], [7.62, 8.117, 16.663], [1.442, 4.169, 11.078], [6.484, 8.436, 17.968], [7.625, 4.848, 16.441], [9.267, 4.586, 17.061], [0.262, 6.522, 15.996], [3.815, 3.712, 16.062], [0.442, 0.345, 14.017], [7.723, 3.346, 12.092], [6.764, 0.946, 15.704], [8.781, 3.078, 19.569], [0.991, 1.007, 15.666], [3.823, 4.307, 17.745], [0.293, 8.37, 14.632], [2.462, 8.709, 14.497], [3.676, 8.422, 18.01], [7.881, 9.444, 15.622], [3.556, 9.88, 20.064]]}, "structure_after_r2SCAN": {"cell_angstrom": [10.5, 10.5, 29.0], "elements": "Si O O Si O O O O O O O O O O Si O O O O Si O Si O Si O O O Si O O Si O Si Si O O O O O Si O O Si Si Si Si Si O O O O O O Si Si O O O Si Si Si Si O O O O O O Si Si O O O O Hf O O Hf Hf O O Hf O O O O O Hf Hf O O Hf Hf O O Hf O O O O O Hf O O O Hf Hf Hf O O Hf O O O Hf O O O O O O O O Hf O Hf Hf Hf Hf O O O O O O O O Hf Hf Hf Hf O O O O O O Ge Ge O Ge O O Ge O O Ge O O Th O Ge O Th O O O O", "tags": "100111110011010010000000101011011001100100010100000110010011110011111001221221222221111112221121211121212221121212221122112211212111221212221111111111111111111111111111", "positions_angstrom": [[6.34, 6.13, 9.384], [6.033, 1.217, 6.255], [3.886, 8.082, 8.571], [3.246, 4.524, 13.391], [1.324, 1.481, 11.99], [0.898, 6.624, 11.758], [9.144, 8.401, 12.886], [7.19, 5.065, 10.23], [4.447, 2.524, 7.981], [1.002, 2.716, 5.218], [5.0, 1.839, 15.87], [8.233, 9.091, 10.455], [8.086, 0.843, 7.94], [1.345, 7.94, 9.596], [3.244, 1.565, 8.511], [6.092, 9.52, 7.787], [3.954, 5.65, 12.492], [9.304, 9.105, 7.99], [6.905, 5.936, 5.983], [1.547, 9.244, 5.822], [5.449, 5.414, 8.234], [9.769, 4.477, 8.45], [0.288, 3.91, 7.35], [2.596, 6.413, 5.945], [9.85, 3.47, 13.786], [10.462, 9.365, 5.542], [6.942, 10.01, 12.443], [6.982, 0.121, 6.957], [4.306, 4.352, 14.627], [5.188, 6.586, 10.375], [2.14, 1.703, 5.833], [9.397, 4.981, 11.617], [4.462, 6.92, 11.733], [4.805, 9.402, 8.758], [7.857, 9.764, 5.889], [9.042, 3.449, 9.477], [3.215, 7.882, 11.378], [8.753, 5.523, 7.76], [1.642, 5.239, 5.347], [2.225, 2.658, 11.366], [5.622, 3.816, 6.082], [9.032, 7.354, 5.926], [8.516, 5.862, 6.196], [8.476, 9.551, 11.997], [4.952, 2.414, 6.431], [0.491, 0.187, 12.386], [9.152, 8.893, 6.354], [4.192, 6.049, 5.925], [2.104, 0.169, 5.281], [2.278, 7.878, 5.24], [9.487, 4.816, 5.335], [2.863, 2.024, 10.012], [1.12, 9.3, 11.794], [5.515, 5.344, 6.598], [2.284, 7.912, 8.322], [5.242, 9.588, 10.377], [2.138, 6.531, 7.5], [2.01, 1.713, 7.469], [8.006, 8.887, 8.921], [1.648, 7.952, 11.15], [0.359, 5.249, 10.992], [8.306, 4.065, 10.81], [3.814, 0.082, 8.349], [1.738, 9.137, 7.425], [0.155, 5.481, 9.414], [9.485, 0.321, 11.82], [7.19, 7.454, 8.849], [4.477, 10.167, 13.142], [5.466, 9.445, 12.02], [0.465, 4.179, 5.76], [3.65, 2.209, 5.483], [5.48, 7.895, 12.524], [7.284, 9.082, 23.332], [2.036, 2.071, 23.349], [10.248, 9.082, 18.102], [2.036, 9.076, 23.337], [4.479, 5.568, 23.398], [2.485, 7.21, 19.244], [5.908, 2.071, 21.858], [9.723, 2.075, 23.395], [7.283, 2.078, 23.325], [0.663, 9.076, 21.866], [9.725, 5.578, 23.389], [2.214, 2.72, 15.177], [9.09, 0.303, 17.814], [8.686, 8.963, 19.464], [6.197, 2.063, 19.687], [4.942, 1.937, 18.067], [7.393, 3.929, 19.334], [2.035, 5.578, 23.348], [4.479, 2.066, 23.393], [0.665, 2.077, 21.874], [2.392, 3.873, 19.222], [7.371, 5.833, 15.553], [10.048, 3.826, 21.58], [4.765, 8.968, 17.982], [2.072, 7.324, 21.386], [0.905, 9.261, 19.735], [6.169, 9.06, 19.664], [3.844, 0.287, 17.872], [7.32, 7.325, 21.381], [0.584, 3.867, 15.252], [10.046, 7.327, 21.574], [0.872, 7.333, 17.989], [2.075, 3.828, 21.393], [8.578, 7.326, 22.963], [3.328, 0.318, 22.971], [7.628, 0.292, 19.234], [3.494, 2.122, 19.547], [7.322, 3.834, 21.376], [2.398, 0.311, 19.329], [4.479, 9.068, 23.396], [8.902, 7.368, 17.437], [9.725, 9.076, 23.388], [8.575, 0.326, 22.96], [7.319, 0.327, 21.374], [1.116, 0.346, 17.666], [6.279, 5.615, 19.78], [10.047, 0.329, 21.576], [4.792, 0.319, 21.574], [3.431, 5.478, 19.442], [8.68, 5.47, 19.064], [4.797, 3.822, 21.583], [3.328, 7.318, 22.971], [0.875, 5.429, 19.667], [7.472, 7.278, 19.309], [8.575, 3.826, 22.963], [10.316, 5.64, 17.859], [5.909, 9.072, 21.863], [0.914, 2.045, 19.651], [2.667, 0.172, 15.361], [1.77, 4.964, 13.89], [2.072, 0.331, 21.386], [4.795, 7.32, 21.58], [8.281, 1.052, 14.076], [7.285, 5.577, 23.342], [7.124, 3.275, 14.67], [0.666, 5.577, 21.871], [5.914, 5.572, 21.868], [3.331, 3.819, 22.976], [10.236, 2.043, 17.975], [4.902, 9.201, 15.678], [0.954, 3.869, 17.572], [10.504, 1.775, 15.908], [3.302, 3.159, 12.459], [6.527, 3.634, 17.469], [6.416, 0.334, 17.588], [3.551, 9.412, 14.568], [8.355, 2.681, 13.512], [0.207, 9.153, 16.031], [7.519, 7.393, 16.297], [1.339, 3.98, 11.084], [6.348, 7.566, 17.588], [7.516, 4.168, 16.102], [9.143, 3.888, 16.755], [0.109, 5.871, 15.739], [3.789, 3.099, 15.71], [0.488, -0.149, 13.943], [7.758, 2.978, 11.876], [6.598, 0.238, 15.185], [8.666, 2.313, 19.216], [0.94, 0.286, 15.662], [3.699, 3.481, 17.435], [0.32, 7.66, 14.301], [2.49, 8.109, 14.169], [3.545, 7.547, 17.592], [7.703, 8.774, 15.323], [3.468, 9.036, 19.625]]}, "run_times": ["melt and quench of 2 cells with the learned potential PET-MAD, 64 runs (168 atoms): 2,076 to 5,942 s each on 4 vCPUs (AMD EPYC, Intel Xeon).", "r²SCAN relaxation, 127 runs (168 atoms): 163 to 1,431 s each on 16 vCPUs (AMD EPYC, Intel Xeon).", "HSE06 single point, 4 runs (168 atoms): 518 to 877 s each on 16 vCPUs (AMD EPYC, Intel Xeon)."]}